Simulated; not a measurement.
{"film": "amorphous In–Ga–Zn oxide (In:Ga:Zn = 2:1:2)", "defect": "two H in an oxygen vacancy", "method": "Plane-wave PAW DFT in VASP 6.6.1, with the potentials In_d, Ga_d_GW, Zn, O and H, at 450 eV, in a periodic amorphous cell of about 72 metal atoms, made self-consistent at the one k-point (¼, ¼, ¼). Each run begins with a rough one in PBEsol, which in a charged cell gives a BRMIX warning, as it starts from neutral atoms. Every run is a single point at a structure that r²SCAN relaxed in our DFT code, in a cell that a learned potential had quenched. A defect's structure is a minimum from a search about one site. It needn't be the lowest there, nor its charge the stable one. The cell has one defect for about 100 O, and a uniform background cancels any charge. Its O are matched to the perfect film's by the least movement, which also names any vacant site, and a distance from the defect is from the nearest of that site and its H. r²SCAN and LAK are meta-GGAs, and HSE06 is a screened hybrid. A quadrupole coupling, as NMR sees it, is C_Q = eQV_zz/h, where V_zz is the largest principal value in size of the electric field gradient at the nucleus, with the atoms at rest and no spin. η is that tensor's asymmetry, from 0 to 1, and near 1 the sign of C_Q means little. Q is 2.85783 for ²H, −25.58 for ¹⁷O, 772 for ¹¹⁵In, 107 for ⁷¹Ga and 122 for ⁶⁷Zn, in mb (Pyykkö, Mol. Phys. 116, 1328, 2018), the last good to 8%. The cores are frozen, so their polarisation is left out. The atoms described are any H, any hydroxyl's O, the nearest metal to any H on metal and, where electrons are trapped, the nearby metal or pair of metals whose spheres gain most s electrons in r²SCAN. Beside an H, those must also match the metals that hold the electrons in our DFT code. If that leaves no O or no metal, the most changed one is added, which is that within 4 Å whose 1s level the defect moves most, up or down. In, Ga and Zn count as bonded to O within 2.65, 2.35 and 2.5 Å, and to H within 2.45, 2.2 and 2.25, and H to O within 1.3.", "film's_making": "The film is modelled by 7 cubic, periodic and stoichiometric cells of 161 atoms, with no surface and no hydrogen of their own. A learned potential cooled each from a melt, at 10 K/ps from 1,900 to 700 K, at no pressure. 1 more of this film's cells was dropped for beginning to crystallise. r²SCAN relaxed the cells to zero pressure, though a cube keeps a shear stress of about 1 GPa, and aged them: it put a vacancy (neutral, and +2) or a proton at each O, or a hydride beside each metal atom, relaxed, undid that and relaxed again, and kept any form that was over 0.04 eV lower with no O–O or metal–metal bond. A wider search can still find lower ones. A sputtered or ALD film isn't made so, and its structure may differ.", "known_errors": "Against PySCF's r²SCAN with all electrons in 11 small molecules, the gradients at In, Ga and Zn were on average 10 to 12% too small with the usual potentials, and 2 to 4% with semicore ones, which free the next s and p shells. With either they were about 4% too small at O, and 3% too large at H. In four cells of amorphous InGaZnO₄, semicore potentials raised In's by 10%, Ga's by 9% and Zn's by 4%. No value here is corrected for that. In five defects' cells with the usual potentials, a cutoff of 600 eV or four k-points moved an element's in r²SCAN by under 1% on average. No larger cell was tried, and no second code has repeated a film.", "lab_check": "Against seven measured couplings of Zn, Ga and O in crystalline oxides and hydroxides, r²SCAN's median miss was 20%, which misses our bar of 15%, LAK's 20% and HSE06's 18%. r²SCAN's were 20 to 26% too small at three Ga, 43% at the one Zn, and up to 17% too large at three O. With semicore potentials, which we tried afterwards, its median miss was 18%. We found none at In or H, or in a film.", "series": "Quadrupole couplings: pairs of H in oxygen vacancies in amorphous In–Ga–Zn oxide (In:Ga:Zn = 2:1:2)", "cell": {"name": "cell 1, site 81", "atoms_with_no_defect": "In28 Ga14 Zn28 O91", "side_Å": 12.74, "film's_density_g/cm³": 6.03}, "charge": "0", "hydrogen_is": "two H on metals", "metals_about_the_vacant_site_in_the_perfect_film": "InGaZn2", "atoms_within_4_Å_of_the_defect_or_described_below,_by_their_numbers_in_this_cell,_xyz_in_Å": "the vacant site: -0.24 -0.13 0.45; H 160: 0.00 0.00 0.00; H 161: -1.20 -2.28 0.69; Zn 48: 0.47 1.43 -0.61; Zn 69: 0.31 -1.39 -0.96; In 22: -2.63 -3.19 0.33; O 152: 1.00 -2.87 0.04; Ga 28: -2.55 0.04 1.27; O 87: -1.42 -0.34 2.73; O 111: -3.66 -1.49 1.45; O 125: 2.18 -0.91 1.60; In 15: 0.69 -0.67 3.05; O 103: 1.18 1.38 2.37; O 148: -2.85 0.44 -0.47; O 96: -1.26 -1.56 -2.05; O 138: -1.34 -5.02 0.00; Zn 67: -1.89 0.27 -2.16; O 107: 2.40 1.64 -0.26; O 113: -0.76 1.89 -2.19; O 147: 1.63 -0.88 -2.38; Zn 60: -1.89 -2.00 3.63; O 126: 0.01 -2.59 3.63; O 88: -0.22 3.20 0.00; Ga 33: 2.77 0.87 1.42; O 156: -2.43 1.87 1.84; In 3: 0.85 -4.91 -0.30; O 130: -4.10 -2.75 -1.21; In 1: -0.59 2.98 2.04; O 94: -4.06 -4.45 1.21; Ga 35: 2.66 -2.47 0.65; Zn 52: -4.96 -1.25 -0.02", "about_this_form": ["The film doesn't go back once this defect is undone, so its changes include a lasting rearrangement."], "nuclei": [{"nucleus": "²H of atom 160", "is": "an H on metal", "neighbours_(and_how_many_O_each_metal_has)": "Zn at 1.63 Å (3 O), Zn at 1.72 Å (3 O); nearest O at 2.85 and 2.87 Å", "C_Q_MHz": {"r²SCAN": 0.058, "LAK": 0.059, "HSE06": 0.059}, "η": {"r²SCAN": 0.58, "LAK": 0.57, "HSE06": 0.59}}, {"nucleus": "²H of atom 161", "is": "an H on metal", "neighbours_(and_how_many_O_each_metal_has)": "In at 1.73 Å (4 O); nearest O at 2.37 and 2.69 Å", "C_Q_MHz": {"r²SCAN": 0.059, "LAK": 0.062, "HSE06": 0.059}, "η": {"r²SCAN": 0.07, "LAK": 0.08, "HSE06": 0.07}}, {"nucleus": "¹⁷O of atom 113", "is": "the most changed O within 4 Å", "neighbours_(and_how_many_O_each_metal_has)": "Ga at 1.84 Å (4 O), Zn at 1.98 Å (4 O), Zn at 2.05 Å (3 O), Zn at 2.08 Å (4 O)", "from_the_defect_Å": 2.99, "in_the_perfect_film": "Ga at 1.81 Å (4 O), Zn at 2.00 Å (4 O), Zn at 2.04 Å (4 O), Zn at 2.07 Å (4 O)", "moved_from_there_Å": 0.28, "in_the_perfect_film_in_r²SCAN": {"C_Q_MHz": 2.64, "η": 0.83}, "C_Q_MHz": {"r²SCAN": 2.49, "LAK": 2.38, "HSE06": -2.59}, "η": {"r²SCAN": 0.96, "LAK": 0.89, "HSE06": 0.97}}, {"nucleus": "⁶⁷Zn of atom 48", "is": "the nearest metal to an H on metal", "neighbours": "O at 1.97, 1.99 and 2.05 Å; H at 1.63 Å; nearest metal Zn at 2.85 Å", "from_the_defect_Å": 1.63, "in_the_perfect_film": "O at 1.92, 1.98, 2.04 and 2.05 Å; nearest metal Zn at 2.88 Å", "moved_from_there_Å": 0.22, "in_the_perfect_film_in_r²SCAN": {"C_Q_MHz": 19.4, "η": 0.55}, "C_Q_MHz": {"r²SCAN": 26.7, "LAK": 27.3, "HSE06": 27.1}, "η": {"r²SCAN": 0.28, "LAK": 0.29, "HSE06": 0.3}}, {"nucleus": "¹¹⁵In of atom 22", "is": "the nearest metal to an H on metal", "neighbours": "O at 2.10, 2.18, 2.26 and 2.28 Å; H at 1.73 Å; nearest metal Zn at 3.05 Å", "from_the_defect_Å": 1.73, "in_the_perfect_film": "O at 2.09, 2.14, 2.14, 2.18 and 2.22 Å; nearest metal Zn at 2.86 Å", "moved_from_there_Å": 0.36, "in_the_perfect_film_in_r²SCAN": {"C_Q_MHz": 183, "η": 0.82}, "C_Q_MHz": {"r²SCAN": -471, "LAK": -465, "HSE06": -493}, "η": {"r²SCAN": 0.5, "LAK": 0.49, "HSE06": 0.5}}], "other_atoms_within_4_Å": {"columns": "the atom (and its neighbours), its distance from the defect in Å, C_Q in MHz in the perfect film in r²SCAN, the same here in r²SCAN, LAK and HSE06, and η here in r²SCAN", "rows": ["Zn 69 (3 O and 1 H, was 4 O) 1.72 -10.0 -14.7 -14.7 -15.2 0.29", "O 152 (InGaZn) 2.37 4.00 5.44 5.12 5.67 0.01", "Ga 28 (4 O, was 5 O) 2.46 13.6 43.2 43.4 44.5 0.35", "O 87 (In2GaZn) 2.58 -1.79 2.77 2.69 2.84 0.88", "O 111 (In2GaZn, was InGaZn) 2.69 4.30 -3.59 -3.43 -3.73 0.52", "O 125 (InGa2, was In2Ga2) 2.79 4.16 4.91 4.64 5.10 0.10", "In 15 (5 O) 2.81 352 197 195 208 0.95", "O 103 (In2Ga2) 2.83 1.82 -2.48 -2.41 -2.56 0.21", "O 148 (GaZn2, was GaZn3) 2.83 -2.51 -4.86 -4.63 -5.03 0.96", "O 96 (InZn2, was In2Zn) 2.83 3.12 3.61 3.34 3.77 0.79", "O 138 (In2Zn2) 2.83 -2.80 -2.56 -2.42 -2.63 0.61", "Zn 67 (4 O) 2.88 32.7 8.3 8.5 8.5 0.54", "O 107 (Ga2Zn) 2.92 5.41 5.58 5.22 5.77 0.36", "O 147 (Ga2Zn) 3.02 4.53 5.80 5.38 5.98 0.37", "Zn 60 (4 O) 3.03 -21.1 -19.6 -20.0 -20.5 0.24", "O 126 (In3Zn) 3.19 -2.91 -3.61 -3.32 -3.85 0.94", "O 88 (InZn3) 3.21 1.57 -2.37 -2.23 -2.51 0.44", "Ga 33 (4 O, was 5 O) 3.23 -15.6 21.9 21.9 22.8 0.65", "O 156 (In3Ga) 3.28 3.15 3.24 3.09 3.33 0.80", "In 3 (5 O) 3.48 191 182 180 193 0.80", "O 130 (InZn3) 3.50 1.66 1.63 1.49 1.75 0.85", "In 1 (6 O) 3.51 176 192 191 204 0.42", "O 94 (In3) 3.63 5.07 4.73 4.35 5.03 0.72", "Ga 35 (4 O) 3.69 -17.3 -22.0 -22.2 -23.0 0.38", "Zn 52 (4 O) 3.96 21.0 -21.9 -22.2 -22.6 0.77"]}, "run_times": ["r²SCAN ground state, with core levels and field gradients, in VASP, 2 runs (161 to 162 atoms): 555 to 644 s each on 16 vCPUs (AMD EPYC, Intel Xeon).", "LAK ground state, with core levels and field gradients, in VASP (162 atoms): 656 s on 16 vCPUs (Intel Xeon).", "HSE06 ground state, with core levels and field gradients, in VASP (162 atoms): 4,183 s on 16 vCPUs (AMD EPYC)."]}